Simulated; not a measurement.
{"formula": "Ga7Se10", "space_group": "R32", "property": "point defect", "of": {"defect": "I on Se's site", "site": ["Se", "9d", 0.5861, 0, 0]}, "method": {"name": "r²SCAN+rVV10 supercell at one k-point, searched from several starting structures in PBEsol, corrected for its size, and set against HSE06's band edges", "program": "VASP 6.6.1, with our DFT code for the band edges and the permittivity, and pydefect 0.10.1 for the correction"}, "notes": ["Charges from +1 to −1 were calculated, in a supercell of 68 atoms whose images lie 13.3 Å apart. There, at one mean-value k-point, away from Γ, VASP relaxed twelve defect structures with PBEsol, and then, with r²SCAN+rVV10, the best at each charge that the defect held. A relaxation stops, often at its first step in the second functional, once it is predicted to gain under 4 meV more in the first or 8 meV in the second, and that gain is counted. One that runs out of steps may have up to 50 meV left. The size correction (after Kumagai and Oba) uses a static permittivity of 9.0 to 11.2 by axis. Of three sites it is on the one that is lowest at a charge of +1, by 0.56 and 0.80 eV in PBEsol. Its other charges were started only there, and on another site its levels may differ. Of the five sites that Se has, only three were calculated.", "The remaining notes are on the crystal's structure and ground state.", "The gap in r²SCAN+rVV10 is typically 20 to 30% too narrow, by our tests."], "caution": "Some of these results are doubtful; see the notes after them.", "values": {"host_band_gap_eV": 2.55, "stable_charges": [1, -1], "further_charges_may_be_stable": true, "transition_levels": [{"charges": "+1/-1", "above_valence_band_eV": 1.92, "below_conduction_band_eV": 0.63}], "formation_energy_with_fermi_level_at_valence_band_top_eV": {"+1": -0.2, "0": 1.78, "-1": 3.64}, "formation_energy_with_fermi_level_in_mid_gap_eV": 1.08, "growth_for_these_energies": {"favours_the_defect": "most", "chemical_potentials_from_elements_at_0_K_eV": {"I": -1.06, "Se": -0.77}, "in_equilibrium_with": ["I₂ gas at 1000 K and 1 bar", "solid GaSe from the Materials Project", "solid Ga₂Se₃ from the Materials Project"]}, "capture_of_a_carrier": {"charge_before": -1, "captures": "hole", "zero_phonon_line_eV": 1.86, "relaxation_energy_eV": 0.72, "mean_phonon_energy_meV": 15, "huang_rhys_factor": 47.6, "classical_barrier_to_nonradiative_capture_eV": 0.45, "emission_peak_if_radiative_eV": 1.14, "emission_width_at_300_K_eV": 0.46}}, "structure": {"cell": {"a": 13.298, "c": 16.694}, "sites": [["Ga", "6c", 0, 0, 0.0733], ["Ga", "18f", 0.0047, 0.4179, 0.7494], ["Ga", "18f", 0.0794, 0.1938, 0.2713], ["Se", "6c", 0, 0, 0.3306], ["Se", "9d", 0.5861, 0, 0], ["Se", "9e", 0.1749, 0, 0.5], ["Se", "18f", 0.0311, 0.465, 0.393], ["Se", "18f", 0.0557, 0.8648, 0.1311]], "relaxed_in": "r²SCAN+rVV10", "starting_structure": "a guess, made by putting other elements into another crystal's structure, and relaxing or resizing it with learned potentials"}, "ground_state": {"method": "r²SCAN+rVV10", "program": "our DFT code", "energy_above_hull_meV_per_atom": 3, "magnetic_order": "none"}, "notes_on_the_results": {"notes": ["Aligned by the mean electrostatic potential, HSE06's valence-band top lies 0.31 eV below r²SCAN+rVV10's, and its conduction-band bottom 0.25 eV above r²SCAN+rVV10's, whose gap is 1.99 eV with the supercell's settings. Unless it is said below, a deep level stays put while those edges move, so its depth changes by that edge's shift.", "The level (+1/−1) takes more than one electron at once, but there the charge 0 lies 0.06 eV higher, so near that a negative U isn't shown.", "At a charge of +1, it has 2 Ga at 2.65 Å, where Se had 2 Ga at 2.36 Å. At a charge of −1, it has 2 Ga at 2.57 to 3.01 Å, where Se had 2 Ga at 2.36 Å, and one Se atom has moved 0.8 Å away from the defect's site.", "These energies put the crystal 3 meV per atom above its competing phases of other formulas, which is within the functional's error, so it is taken as level with them, which narrows the chemical potentials' range or fixes them.", "At a charge of −1 the defect can capture a hole from the valence-band top, which frees 1.86 eV. The atoms then move, by 8.4 amu^½ Å in mass-weighted distance, and give 0.72 eV to phonons, so the emission peaks at 1.14 eV. Of that relaxation, 0.07 eV is the correction for the cell's size, mostly for the ions' polarisation beyond it. The motion and its forces are only those within the cell. By the forces that set off that motion, the phonons' mean energy is 15 meV, and so the Huang–Rhys factor is 48. That makes the band 0.25 eV wide at half its height in the cold, and 0.46 eV at 300 K. The two states' parabolas cross 0.45 eV up, which is the classical barrier to capture without light. Any error in HSE06's gap passes into these energies. This capture is at the level (0/−1), 1.86 eV above the valence-band top and 0.69 eV below the conduction-band bottom. That isn't among the levels above, since the state at a charge of 0 misses being stable by 0.06 eV where it comes nearest. In that state, with one unpaired electron and 36% of the atoms' spin on one Ga, it has 2 Ga at 2.60 to 2.81 Å, where Se had 2 Ga at 2.36 Å. Stiff modes rule the phonons' mean energy, so the Huang–Rhys factor is a lower bound. The hole is taken from its band's edge, though by this method it first traps itself in this crystal, by 0.32 eV, which would lower the zero-phonon line by as much. In our tests in GaN, this method's emission peaks were 0.15 to 0.9 eV too low.", "I₂ is taken as no richer than at 1000 K and 1 bar, and all else is at 0 K. With the Fermi level less than 0.20 eV above the valence-band top its energy is below zero, so it would form until it had pushed the Fermi level back.", "Only the nearest neighbours are listed, so longer bonds may be left out. HSE06 often makes so wide a gap too narrow, by a few tenths of an eV or, in the widest, by over 2 eV, so levels may lie further from one edge or both than is given, and one just inside the true gap may be missed. The edges' error also passes into the formation energies of charged states, and of those with a shallow or localised carrier."], "on_the_method": {"known_error": "Twenty donors' levels were 0.15 eV from measured ones on average, but the seven deeper than 0.1 eV were 0.4 off and the worst 1.4; formation energies were 0.5 eV off for Schottky and Frenkel pairs, nearly all in halides, and a like calculation of neutral oxygen vacancies was 0.8 eV off."}}, "run_times": {"this_property": ["Our DFT code, r²SCAN single point (34 atoms, 3×3×3 k-mesh): 56 s on 4 vCPUs (AMD EPYC).", "Our DFT code, r²SCAN single point (34 atoms, 54 k-points): 32 s on 16 vCPUs (AMD EPYC).", "Our DFT code, r²SCAN single point with band energies, 2 runs (34 atoms, 3×3×3 k-mesh): 30 s (bands at 11 k-points) and 41 s (bands at 25 k-points) on 16 vCPUs (AMD EPYC).", "Our DFT code, HSE06 single point with band energies (34 atoms, 2×2×2 k-mesh, bands at 3 k-points): 4.3 min on 32 vCPUs (AMD EPYC).", "Our DFT code, r²SCAN single point with band energies (34 atoms, 3×3×3 k-mesh, bands at 4 k-points): 23 s on 16 vCPUs (AMD EPYC).", "Our DFT code, r²SCAN DFPT Γ-point phonons, permittivity and Born charges with their ground state (34 atoms, 3×3×3 k-mesh, further k-points of its own for the field's response): 6.1 min on 16 vCPUs (AMD EPYC).", "pydefect, finite-size charge corrections, 12 runs: 2 to 4 s each on 4 vCPUs, summing to 26 s.", "Its runs, timed or not, include those on the perfect crystal, and any on an element, but not those behind its hull of competing phases."]}}